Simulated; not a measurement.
{"formula": "ZnGa6Sn", "space_group": "P-1", "property": "relaxed structure and formation energy", "method": {"name": "r²SCAN", "program": "dft", "known_error": "On alloys and other crystals with few anions or none in our tests, it missed measured formation enthalpies by 0.05 eV per atom and volumes by 1.5% on average. Its competing phases and elements may have used any of our builds. Put on one zero, their energies agreed within 0.13 meV per atom in nine of ten, but about one magnetic run in fifty ended in another state."}, "notes": ["DFT took every step of the relaxation. No distortion of lower symmetry was looked for, except any that an order of spins or orbitals brings, so the crystal may be unstable against one.", "The values with spin–orbit coupling rest on a further run, with no atom moved. All the others leave it out.", "The hull is built from a list of measured and predicted phases of these elements, in the same method. Most of those were relaxed by a learned potential and then loosely by DFT, which in a few left the potential's cell as it was.", "The states at the Fermi level are averaged over about 0.1 eV.", "A label such as Ga1 counts that element's sites, in the structure's order.", "The formation energy is relative to hcp Zn, α-Ga and grey Sn.", "Our list of phases has no other structure of this formula, so none was compared.", "r²SCAN puts grey tin, the reference for Sn, about 0.1 eV per atom too far below white tin, the metal (against the real difference in Mehl et al., arXiv:2010.07168). So a metal's formation energy can be about 0.1 eV too high for each Sn atom, as our fit to measured intermetallics also finds, with a wide scatter. That changes its energy above the hull only where elemental Sn is a competing phase."], "caution": "Some of these results are doubtful; see the notes after them.", "values": {"formation_energy_eV_per_atom": 0.115, "energy_above_hull_meV_per_atom": 115, "cohesive_energy_eV_per_atom": 2.61, "band_gap_eV": 0.0, "states_at_fermi_level_per_eV_per_atom": 0.33, "unenhanced_sommerfeld_coefficient_mJ_per_K2_per_mol_of_atoms": 0.77, "density_g_per_cm3": 6.5, "volume_Å3_per_atom": 19.25, "magnetic_order": "none", "formation_energy_with_spin_orbit_eV_per_atom": 0.116, "band_gap_with_spin_orbit_eV": 0.0, "states_at_fermi_level_with_spin_orbit_per_eV_per_atom": 0.33, "dimensions_of_bonding": 3, "is_polar": false, "nearest_neighbours_Å": {"Zn–Ga": 2.58, "Ga–Ga": 2.69, "Ga–Sn": 2.9}, "neighbours": {"Zn": "8 Ga (6 at 2.58 to 2.65 and 2 at 3.25 Å) and 2 Sn at 3.42 Å", "Ga1": "1 Zn at 2.65 Å, 9 Ga at 2.69 to 3.45 Å and 1 Sn at 3.48 Å", "Ga2": "5 Ga (2 at 2.74, 2 at 2.75 and 1 at 2.76 Å), 2 Sn at 2.93 and 3.27 Å and 1 Zn at 3.25 Å", "Ga3": "2 Zn at 2.58 and 2.63 Å, 4 Ga at 2.69 to 3.04 Å and 2 Sn at 2.90 and 2.91 Å", "Sn": "10 Ga at 2.90 to 3.48 Å and 2 Zn at 3.42 Å"}, "lowest_mixture_of_other_formulas": [{"formula": "Ga", "share_of_atoms": 0.75}, {"formula": "Sn", "share_of_atoms": 0.125}, {"formula": "Zn", "share_of_atoms": 0.125}], "energy_above_that_mixture_meV_per_atom": 115}, "structure": {"cell": {"a": 4.289, "b": 5.571, "c": 7.32, "alpha": 62.26, "beta": 85.97, "gamma": 84.3}, "sites": [["Zn", "1a", 0, 0, 0], ["Ga", "2i", 0.2509, 0.6423, 0.8785], ["Ga", "2i", 0.2528, 0.0961, 0.3676], ["Ga", "2i", 0.4998, 0.2403, 0.7944], ["Sn", "1g", 0, 0.5, 0.5]], "relaxed_in": "r²SCAN", "before_relaxation": {"source": "a calculated one from the Alexandria database", "space_group": "P-1", "cell": {"a": 4.339, "b": 6.232, "c": 6.569, "alpha": 65.96, "beta": 82.58, "gamma": 82.6}, "sites": [["Zn", "1a", 0, 0, 0], ["Ga", "2i", 0.2472, 0.64, 0.8748], ["Ga", "2i", 0.2584, 0.0937, 0.3634], ["Ga", "2i", 0.4902, 0.2434, 0.8028], ["Sn", "1g", 0, 0.5, 0.5]]}}, "notes_on_the_results": {"notes": ["Started from a learned potential's guess instead, DFT relaxes the crystal into another form, which isn't clearly lower.", "No moments survive from a start with parallel spins."]}, "run_times": {"relaxation_and_ground_state": ["The learned potential PET-MAD, first guess at the structure, which DFT may not use (8 atoms): 28 s on 4 vCPUs (Intel Xeon).", "r²SCAN single point, 4 runs (8 atoms): from 15 s (60 k-points, spin-polarised) to 18 s (240 k-points, light settings) on 4 vCPUs (AMD EPYC), summing to 68 s.", "r²SCAN single point, 4 runs (8 atoms): from 8 s (240 k-points, spin-polarised, light settings) to 17 s (576 k-points) on 16 vCPUs (AMD EPYC), summing to 48 s.", "r²SCAN relaxation, 7 runs (8 atoms): from 11 s (96 k-points, 6 steps) to 48 s (640 k-points, 9 steps) on 16 vCPUs (AMD EPYC), summing to 3.0 min.", "r²SCAN single point with band energies (8 atoms, 300 k-points, bands at 738 k-points): 23 s on 16 vCPUs (AMD EPYC).", "r²SCAN single point with density of states (8 atoms, 140 k-points, 1,120-point k-mesh for the density of states): 11 s on 16 vCPUs (AMD EPYC).", "r²SCAN+SOC single point with density of states (8 atoms, 140 k-points, 1,120-point k-mesh for the density of states): 46 s on 16 vCPUs (AMD EPYC).", "Together these used 88 vCPU-minutes."]}}